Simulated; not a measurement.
{"formula": "Cs2OsCl5F", "space_group": "I4mm", "property": "magnetic ground state among collinear orders", "method": {"name": "r²SCAN+rVV10", "program": "dft", "known_error": "On insulators without a U in our tests, it told rightly whether a magnet has a net moment or is an antiferromagnet in 124 of 135, missed measured ordered moments by 0.4 μB on average, and gave an order to 9 of 22 that really have none. Its competing phases and elements may have used any of our builds. Put on one zero, their energies agreed within 0.13 meV per atom in nine of ten, but about one magnetic run in fifty ended in another state."}, "notes": ["The moments are spins alone, and a site's is that within a sphere whose radius is about 0.4 of its atom's shortest bond. That holds only a third to three quarters of a 4d or 5d ion's spin.", "A label such as Cl1 counts that element's sites, in the structure's order.", "The values with spin–orbit coupling rest on a further run, with no atom moved and the spins started along c. All the others leave it out.", "Without a U, the gap in r²SCAN+rVV10 of a compound with moments on an open d shell can be several times too narrow.", "With spin–orbit coupling a gap in r²SCAN+rVV10 is usually too narrow, so it needn't be nearer the real one than the gap without.", "The magnetic orders were compared without spin–orbit coupling, which is strong on Os, and can change which is lowest."], "caution": "Some of these results are doubtful; see the notes after them.", "structure": {"cell": {"a": 7.171, "c": 9.9}, "sites": [["Cs", "4b", 0, 0.5, 0], ["Os", "2a", 0, 0, 0.2459], ["Cl", "2a", 0, 0, 0.0132], ["Cl", "8c", 0.2325, 0.2325, 0.2509], ["F", "2a", 0, 0, 0.4396]], "relaxed_in": "r²SCAN+rVV10", "starting_structure": "a calculated one from the Alexandria database"}, "values": {"magnetic_order": "antiferromagnetic", "kind_of_order_is_decided_in_this_method": true, "net_moment_μB_per_formula_unit": 0.0, "site_moments_μB": {"Os": [0.92, -0.92], "Cl1": [0.09, -0.09], "F": [0.12, -0.12]}, "with_spin_orbit": {"sizes_of_spin_moments_μB": {"Os": 0.88}}, "without_it_on_the_same_k_points": {"sizes_of_spin_moments_μB": {"Os": 0.92}}, "list_of_orders": [{"order": "the ground state's order (spins opposed in all of the Os–Os pairs at 7.09 Å and none at 7.17 Å)", "energy_meV_per_magnetic_atom": -4.2}, {"order": "spins opposed in half of the Os–Os pairs at 7.09 Å and all at 7.17 Å", "energy_meV_per_magnetic_atom": -2.6}, {"order": "spins opposed in half of the Os–Os pairs at 7.09 Å and half at 7.17 Å", "energy_meV_per_magnetic_atom": -2.4}, {"order": "parallel spins", "energy_meV_per_magnetic_atom": 0}]}, "ground_state": {"method": "r²SCAN+rVV10", "program": "dft", "energy_above_hull_meV_per_atom": 5}, "notes_on_the_results": {"notes": ["By their coarse meshes of k-points, the list's energies can be several meV off.", "Spins are opposed in all of the Os–Os pairs at 7.09 Å and in none at 7.17 Å. The spins form alternating (001) layers, 5.0 Å apart. With its spins parallel, the net moment is 2.00 μB per formula unit, which counts the spin outside the spheres too.", "This is the lowest state found from five collinear starts. The list's distances and energies, per Os, are from rougher runs with fewer k-points, on the structure relaxed from parallel spins. With the full k-points, and relaxed only where that promised a gain, this state lies 4.2 meV per Os below parallel spins. Relaxing this order promised next to no gain, so its structure is the one to which the parallel start relaxed. The list leaves out the state without moments, which lies at +812.", "By the formula's charges, its Os has four 5d electrons, and in an octahedron spin–orbit coupling usually leaves such an ion with no moment (J = 0). So the real crystal may well have no moments on Os, and no order of them. In our tests K₂OsBr₆ and Ba₂YIrO₆ kept their moments even with the coupling, though both are really non-magnetic (Warzanowski et al., doi:10.1103/PhysRevB.108.125120, 2023; and Hammerath et al., arXiv:1707.06027, 2017)."]}}